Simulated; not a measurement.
{"subject": "A substitution in water: the P–O bond of CCO[PH:1](=O)[O:2]CC, attacked in water by H₃O⁺ (hydrolysis), with 3 further water molecules", "context": "The etchant is met in acid baths. Clusters and etchants are crossed systematically, so this needn't be a workable etch, and one step's rate isn't a film's etch rate.", "cluster_smiles": "CCO[PH:1](=O)[O:2]CC", "etchant_smiles": "[OH3+:3]", "numbered_atoms": "1 is the centre, 2 leaves it, and 3 or an atom like it attacks. Protons on N, O, S and halogens are free to move, so the names are of the starting forms.", "total_charge": 1, "method": {"search": "A learned potential (OrbMol-v2), with a correction for the solvent that we fitted to DFT, searched at random for the complexes, intermediates and saddles, with protons passing directly or by way of the other molecules. It kept only paths on which the named etchant breaks the named bond, though a water may bind the centre too, and which leave the cluster's other bonds whole. So an attack by another of the molecules, on another bond or on a capping group may be faster. Most of that search ran on a quicker network that we taught to copy the potential, which then refined the lowest. All structures are closed shells, so no path by way of radicals, or of the solid's own electrons and holes, was searched.", "structures_and_vibrations": "B3LYP-D4 in PySCF, in a C-PCM continuum of water with SMD's radii (but at least 2 Å for metals), then converged the lowest candidates, followed each saddle downhill to both its ends by relaxations in short steps, and gave the vibrations, by differences of its forces. Its basis is def2-SVP on H to F, and def2-TZVP on heavier atoms without the main groups' f functions, with diffuse functions on N, chalcogens and halogens. Every structure, vibration and energy here is from DFT or beyond. ", "energies": "Final energies are single points by PySCF, in the def2-TZVPD basis with density fitting, in SMD's continuum of water at 25 °C, with SMD18's radii for Br and I and at least 2 Å for each metal. Elements past Kr have def2's scalar-relativistic core potentials, and there is no other relativity, no spin–orbit coupling and no counterpoise correction. The second continuum is C-PCM, with 1.2 times the van der Waals radii (1.32 Å for H, and at least 2.4 Å for metals) and no surface tensions. The values in a vacuum are on the same structures. There most ions with two or more negative charges don't bind their last electrons, which only the basis holds in. CCSD(T) is a composite estimate of its basis limit in a vacuum, with ωB97M-V's solvation energy added: Hartree–Fock in quadruple zeta, MP2's correlation extrapolated from triple and quadruple zeta (both by PySCF), and Psi4's DLPNO-CCSD(T) less its local MP2 in triple zeta, with its normal cut-offs, but for a tight one on pairs and looser ones on triples. The bases are jun-cc-pV(n+d)Z for H, B to F and Al to Cl, cc-pwCVnZ for the d block, and aug-cc-pwCVnZ less its highest diffuse shell for the heavier p block, with core potentials from Cu on. The d block's outer cores and the heavier p block's d shells are correlated, and other cores are frozen. On 14 small reactions of ours, the local approximation was 0.014 eV (0.6% of their mean size) from canonical CCSD(T) on average, and at most 0.04 eV (3%), and bound every complex a little too weakly.", "charges_and_bond_orders": "Charges, Wiberg's bond orders (both in intrinsic atomic orbitals) and frontier levels are ωB97M-V's in SMD. Atoms are numbered by their lines in that point's own structure, and angles are in degrees.", "free_energies": "A free energy adds to each method's energy the zero-point and thermal terms of a rigid rotor and harmonic oscillator, with Grimme's free-rotor entropy for soft modes, at 1 mol/L. Each state is the lowest arrangement that was found for it, with no symmetry number or entropy of conformers, so values are for one bond. Changes of conformer and of hydrogen bonds, the moves of protons away from an intermediate's centre or within the reactants' and products' complexes, and a metal's uptake of water are all taken to be fast.", "barriers_and_rates": "The barrier is the largest rise in free energy along the path, from the separate reactants, their complex, or any intermediate that is reached before that rise's top. B3LYP-D4, with estimated thermal terms, judges which minima off the path are so reached. But where such a minimum seemed deep enough to raise the barrier, and its way in lay within about 30 kJ/mol of that top, ωB97M-V at 25 °C settles it for all methods. Every method's barrier is along the path that is lowest by ωB97M-V, which needn't be its own lowest. Rates are Eyring's, with no tunnelling or recrossing. The continuum is that of pure water at 25 °C at every temperature, which is a rough stand-in for a hot or concentrated bath, and its own entropy is counted in the energy. Bringing molecules together costs a gas's entropy here, so a barrier from the separate reactants probably grows too fast with temperature, by roughly 15 kJ/mol in 100 K, and these rates give no reliable activation energy."}, "known_errors": "These calculations missed their check against measurements, in every method. On 31 measured rates of molecules in water, ωB97M-V's barriers are 13 kJ/mol (17%) off on average, which is over a hundredfold in rate. It orders 49 of 53 clearly different pairs of molecules' rates rightly, but its differences are about as far off as the measured ones are large. Against 19 etch rates of Si, Ge and their compounds, each taken as one site's barrier, it's 27 kJ/mol (30%) off, and orders only 16 of 21 clear pairs rightly, so it doesn't predict selectivities. Its 22 activation energies are 30 kJ/mol (51%) too low on average. No molecule tested an oxidation, fluoride's attack on Si, or any bond of Si or Ge but Si–O, and nothing tested HfO₂, ZrO₂, a low-k film or any III–V compound but AlN. For 11 hydrolyses on phosphorus, ωB97M-V's barriers are 12 kJ/mol (12%) off on average. H₃O⁺ has to stay beside the bond, and one of its own few waters attacks, so its barrier is probably higher than in a bath. Water's own path also runs in such a bath, so a barrier above water's doesn't mean that this etchant slows the step. In our own tests, three new searches in place of the one, with an earlier and less thorough way of following them up, moved 102 barriers by 4 kJ/mol (6%) on average, 13 of them by over 10, and by at most 26. Converging and vibrating the structures again in a triple-zeta basis on every atom moved 21 smaller cases' barriers by 1.2 kJ/mol (1.4%) on average, and by at most 4. The forces leave out the grid's response. Adding it, on a finer grid, moved 34 structures' free energies by 0.3 kJ/mol on average (0.4% of a typical barrier), and by at most 3.", "separate_reactants": {"about": "The zero of every level is the cluster alone at 1 mol/L, and the etchant together with its waters at 1 mol/L, each in the continuum.", "cluster": {"centre": "P4", "centre's_charge": 1.97, "centre's_neighbours": [{"atoms": "P4–O6", "group": "O(C), which leaves", "length_ang": 1.584, "bond_order": 0.76, "charge": -0.73, "hydrogen_bonds_accepted": 0}, {"atoms": "P4–O3", "group": "O(C)", "length_ang": 1.58, "bond_order": 0.79, "charge": -0.72, "hydrogen_bonds_accepted": 0, "angle_from_the_leaving_atom": 108}, {"atoms": "P4–O5", "group": "O", "length_ang": 1.479, "bond_order": 1.21, "charge": -1.07, "hydrogen_bonds_accepted": 0, "angle_from_the_leaving_atom": 110}, {"atoms": "P4–H14", "group": "H", "length_ang": 1.395, "bond_order": 0.82, "charge": -0.09, "angle_from_the_leaving_atom": 106}], "highest_filled_eV": -11.055, "lowest_empty_eV": 1.155}, "etchant_with_its_waters": {"molecules": "H₃O⁺ + 3 H₂O", "highest_filled_eV": -12.24, "imaginary_modes_counted_as_real_per_cm": ["30i"]}}, "mechanism": "associative: the centre takes a new group, and the bond breaks afterwards", "lowest_path_found": [{"point": "the reactants' complex", "molecules": "C₄H₁₁PO₃ + H₃O⁺ + 3 H₂O", "free_energy_at_25_C_kJ_per_mol": {"ωB97M-V": 22.4, "PBE0-D3(BJ)": 16.0, "r²SCAN-D4": 15.5, "LC-ωPBE-D3(BJ)": 24.2, "CCSD(T)": 23.0, "ωB97M-V in C-PCM": 25.1}, "energy_without_thermal_terms_by_ωB97M-V_kJ_per_mol": -46.2, "centre": "P4", "centre's_charge": 1.98, "centre's_neighbours": [{"atoms": "P4–O6", "group": "O(C), which leaves", "length_ang": 1.577, "bond_order": 0.78, "charge": -0.7, "hydrogen_bonds_accepted": 1}, {"atoms": "P4–O3", "group": "O(C)", "length_ang": 1.585, "bond_order": 0.76, "charge": -0.71, "hydrogen_bonds_accepted": 1, "angle_from_the_leaving_atom": 103}, {"atoms": "P4–O5", "group": "O", "length_ang": 1.481, "bond_order": 1.19, "charge": -1.01, "hydrogen_bonds_accepted": 1, "angle_from_the_leaving_atom": 112}, {"atoms": "P4–H18", "group": "H", "length_ang": 1.396, "bond_order": 0.82, "charge": -0.09, "angle_from_the_leaving_atom": 107}]}, {"point": "saddle 1", "what": "Between the two ends of its descents, P4–O10 forms, H28 moves from O10 to O5 and H31 moves from O12 to O10.", "unstable_mode_per_cm": "103i", "that_mode_mostly_changes": ["P4–O10"], "free_energy_at_25_C_kJ_per_mol": {"ωB97M-V": 116.1, "PBE0-D3(BJ)": 119.3, "r²SCAN-D4": 117.0, "LC-ωPBE-D3(BJ)": 121.1, "CCSD(T)": 121.2, "ωB97M-V in C-PCM": 114.0}, "energy_without_thermal_terms_by_ωB97M-V_kJ_per_mol": 43.2, "centre": "P4", "centre's_charge": 1.94, "centre's_neighbours": [{"atoms": "P4–O6", "group": "O(C), which leaves", "length_ang": 1.586, "bond_order": 0.81, "charge": -0.68, "hydrogen_bonds_accepted": 1}, {"atoms": "P4–O3", "group": "O(C)", "length_ang": 1.573, "bond_order": 0.84, "charge": -0.69, "hydrogen_bonds_accepted": 0, "angle_from_the_leaving_atom": 116}, {"atoms": "P4–O5", "group": "OH", "length_ang": 1.58, "bond_order": 0.86, "charge": -0.81, "hydrogen_bonds_accepted": 0, "angle_from_the_leaving_atom": 118}, {"atoms": "P4–O10", "group": "OH₂", "length_ang": 2.093, "bond_order": 0.27, "charge": -0.71, "hydrogen_bonds_accepted": 0, "angle_from_the_leaving_atom": 81}, {"atoms": "P4–H18", "group": "H", "length_ang": 1.393, "bond_order": 0.82, "charge": -0.1, "angle_from_the_leaving_atom": 100}], "other_changing_bonds": [{"atoms": "O12–H31", "length_ang": 1.573, "bond_order": 0.17}]}, {"point": "intermediate 1", "what": "an adduct", "molecules": "C₄H₁₄PO₄⁺ + 3 H₂O", "free_energy_at_25_C_kJ_per_mol": {"ωB97M-V": 100.7, "PBE0-D3(BJ)": 98.9, "r²SCAN-D4": 97.7, "LC-ωPBE-D3(BJ)": 99.6, "CCSD(T)": 105.3, "ωB97M-V in C-PCM": 100.9}, "energy_without_thermal_terms_by_ωB97M-V_kJ_per_mol": 27.8, "centre": "P4", "centre's_charge": 1.93, "centre's_neighbours": [{"atoms": "P4–O6", "group": "O(C), which leaves", "length_ang": 1.611, "bond_order": 0.76, "charge": -0.69, "hydrogen_bonds_accepted": 1}, {"atoms": "P4–O3", "group": "O(C)", "length_ang": 1.596, "bond_order": 0.8, "charge": -0.7, "hydrogen_bonds_accepted": 0, "angle_from_the_leaving_atom": 118}, {"atoms": "P4–O5", "group": "OH", "length_ang": 1.601, "bond_order": 0.81, "charge": -0.82, "hydrogen_bonds_accepted": 0, "angle_from_the_leaving_atom": 120}, {"atoms": "P4–O10", "group": "OH₂", "length_ang": 1.837, "bond_order": 0.45, "charge": -0.69, "hydrogen_bonds_accepted": 0, "angle_from_the_leaving_atom": 86}, {"atoms": "P4–H18", "group": "H", "length_ang": 1.402, "bond_order": 0.79, "charge": -0.14, "angle_from_the_leaving_atom": 95}]}, {"point": "saddle 2", "what": "Between the two ends of its descents, H32 moves from O10 to O12.", "unstable_mode_per_cm": "549i", "that_mode_mostly_changes": ["O10–H32", "O12–H32"], "free_energy_at_25_C_kJ_per_mol": {"ωB97M-V": 101.8, "PBE0-D3(BJ)": 95.8, "r²SCAN-D4": 93.4, "LC-ωPBE-D3(BJ)": 97.6, "CCSD(T)": 107.9, "ωB97M-V in C-PCM": 103.2}, "energy_without_thermal_terms_by_ωB97M-V_kJ_per_mol": 34.0, "centre": "P4", "centre's_charge": 1.93, "centre's_neighbours": [{"atoms": "P4–O6", "group": "O(C), which leaves", "length_ang": 1.628, "bond_order": 0.73, "charge": -0.69, "hydrogen_bonds_accepted": 1}, {"atoms": "P4–O3", "group": "O(C)", "length_ang": 1.609, "bond_order": 0.78, "charge": -0.7, "hydrogen_bonds_accepted": 0, "angle_from_the_leaving_atom": 119}, {"atoms": "P4–O5", "group": "OH", "length_ang": 1.616, "bond_order": 0.79, "charge": -0.83, "hydrogen_bonds_accepted": 0, "angle_from_the_leaving_atom": 119}, {"atoms": "P4–O10", "group": "OH", "length_ang": 1.745, "bond_order": 0.54, "charge": -0.76, "hydrogen_bonds_accepted": 1, "angle_from_the_leaving_atom": 88}, {"atoms": "P4–H18", "group": "H", "length_ang": 1.407, "bond_order": 0.77, "charge": -0.16, "angle_from_the_leaving_atom": 93}], "other_changing_bonds": [{"atoms": "O10–H32", "length_ang": 1.234, "bond_order": 0.39}, {"atoms": "O12–H32", "length_ang": 1.182, "bond_order": 0.44}]}, {"point": "intermediate 2", "what": "an adduct", "molecules": "C₄H₁₃PO₄ + H₃O⁺ + 2 H₂O", "free_energy_at_25_C_kJ_per_mol": {"ωB97M-V": 99.3, "PBE0-D3(BJ)": 96.0, "r²SCAN-D4": 94.4, "LC-ωPBE-D3(BJ)": 98.7, "CCSD(T)": 104.2, "ωB97M-V in C-PCM": 107.4}, "energy_without_thermal_terms_by_ωB97M-V_kJ_per_mol": 26.8, "centre": "P4", "centre's_charge": 1.94, "centre's_neighbours": [{"atoms": "P4–O6", "group": "O(C), which leaves", "length_ang": 1.786, "bond_order": 0.52, "charge": -0.69, "hydrogen_bonds_accepted": 1}, {"atoms": "P4–O3", "group": "O(C)", "length_ang": 1.655, "bond_order": 0.67, "charge": -0.75, "hydrogen_bonds_accepted": 0, "angle_from_the_leaving_atom": 172}, {"atoms": "P4–O5", "group": "OH", "length_ang": 1.607, "bond_order": 0.78, "charge": -0.83, "hydrogen_bonds_accepted": 0, "angle_from_the_leaving_atom": 88}, {"atoms": "P4–O9", "group": "OH", "length_ang": 1.595, "bond_order": 0.81, "charge": -0.84, "hydrogen_bonds_accepted": 0, "angle_from_the_leaving_atom": 93}, {"atoms": "P4–H18", "group": "H", "length_ang": 1.392, "bond_order": 0.82, "charge": -0.09, "angle_from_the_leaving_atom": 86}]}, {"point": "saddle 3", "what": "Between the two ends of its descents, P4–O6 breaks and H24 moves from O11 to O6.", "unstable_mode_per_cm": "461i", "that_mode_mostly_changes": ["O6–H24", "O11–H24"], "free_energy_at_25_C_kJ_per_mol": {"ωB97M-V": 93.0, "PBE0-D3(BJ)": 87.4, "r²SCAN-D4": 85.2, "LC-ωPBE-D3(BJ)": 90.3, "CCSD(T)": 99.2, "ωB97M-V in C-PCM": 90.0}, "energy_without_thermal_terms_by_ωB97M-V_kJ_per_mol": 28.1, "note": "By ωB97M-V, with the thermal terms, it lies under a neighbouring minimum, and so is no barrier from that side.", "centre": "P4", "centre's_charge": 1.95, "centre's_neighbours": [{"atoms": "P4–O6", "group": "O(C), which leaves", "length_ang": 1.8, "bond_order": 0.49, "charge": -0.62, "hydrogen_bonds_accepted": 1}, {"atoms": "P4–O3", "group": "O(C)", "length_ang": 1.664, "bond_order": 0.66, "charge": -0.74, "hydrogen_bonds_accepted": 0, "angle_from_the_leaving_atom": 172}, {"atoms": "P4–O5", "group": "OH", "length_ang": 1.583, "bond_order": 0.83, "charge": -0.85, "hydrogen_bonds_accepted": 0, "angle_from_the_leaving_atom": 93}, {"atoms": "P4–O12", "group": "OH", "length_ang": 1.601, "bond_order": 0.8, "charge": -0.82, "hydrogen_bonds_accepted": 0, "angle_from_the_leaving_atom": 84}, {"atoms": "P4–H18", "group": "H", "length_ang": 1.395, "bond_order": 0.81, "charge": -0.1, "angle_from_the_leaving_atom": 86}], "other_changing_bonds": [{"atoms": "O6–H24", "length_ang": 1.238, "bond_order": 0.38}, {"atoms": "O11–H24", "length_ang": 1.173, "bond_order": 0.45}]}, {"point": "the products' complex", "molecules": "C₂H₇PO₃ + C₂H₆O + H₃O⁺ + 2 H₂O", "energy_without_thermal_terms_by_ωB97M-V_kJ_per_mol": -50.0, "centre": "P4", "centre's_charge": 1.98, "centre's_neighbours": [{"atoms": "P4–O6", "group": "OH(C), which leaves", "length_ang": 3.534, "bond_order": 0, "charge": -0.55, "hydrogen_bonds_accepted": 2}, {"atoms": "P4–O3", "group": "O(C)", "length_ang": 1.583, "bond_order": 0.77, "charge": -0.73, "hydrogen_bonds_accepted": 0}, {"atoms": "P4–O5", "group": "OH", "length_ang": 1.555, "bond_order": 0.87, "charge": -0.87, "hydrogen_bonds_accepted": 0}, {"atoms": "P4–O9", "group": "O", "length_ang": 1.497, "bond_order": 1.11, "charge": -1.01, "hydrogen_bonds_accepted": 1}, {"atoms": "P4–H18", "group": "H", "length_ang": 1.392, "bond_order": 0.84, "charge": -0.08}]}], "barrier": {"range_over_the_methods_kJ_per_mol": 7.2, "that_range_as_percent_of_ωB97M-V's_barrier": 6, "by_ωB97M-V_it_runs": "from the separate reactants to saddle 1", "its_parts_by_ωB97M-V_kJ_per_mol": {"energy_in_a_vacuum": -34.9, "the_continuum": 78.1, "thermal_enthalpy": -3.7, "minus_T_times_entropy": 63.1}, "the_same_rise_by_the_structures'_B3LYP-D4_kJ_per_mol": 135.9}, "rates": [{"celsius": 25, "barrier_by_ωB97M-V_kJ_per_mol": 116.1, "log10_of_the_rate_per_second_with_1_mol_per_L_of_etchant": {"ωB97M-V": -7.6, "PBE0-D3(BJ)": -8.1, "r²SCAN-D4": -7.7, "LC-ωPBE-D3(BJ)": -8.4, "CCSD(T)": -8.4, "ωB97M-V in C-PCM": -7.2}, "log10_of_the_dilute_rate_constant_from_the_separate_reactants_by_ωB97M-V_L_per_mol_s": -7.6}, {"celsius": 80, "barrier_by_ωB97M-V_kJ_per_mol": 127.5, "log10_of_the_rate_per_second_with_1_mol_per_L_of_etchant": {"ωB97M-V": -6.0, "PBE0-D3(BJ)": -6.5, "r²SCAN-D4": -6.1, "LC-ωPBE-D3(BJ)": -6.7, "CCSD(T)": -6.7, "ωB97M-V in C-PCM": -5.7}}, {"celsius": 160, "barrier_by_ωB97M-V_kJ_per_mol": 143.8, "log10_of_the_rate_per_second_with_1_mol_per_L_of_etchant": {"ωB97M-V": -4.4, "PBE0-D3(BJ)": -4.8, "r²SCAN-D4": -4.5, "LC-ωPBE-D3(BJ)": -5.0, "CCSD(T)": -5.0, "ωB97M-V in C-PCM": -4.1}}], "another_path": {"mechanism": "direct: no adduct of the new group was found to lie on the path", "points": ["the reactants' complex", {"point": "saddle 4", "what": "Between the two ends of its descents, P4–O11 forms, P4–O6 breaks, H24 moves from O9 to O6, H25 moves from O12 to O9, H28 moves from O10 to O12 and H30 moves from O11 to O10.", "unstable_mode_per_cm": "134i", "that_mode_mostly_changes": ["O10–H30", "P4–O6", "P4–O11"], "free_energy_at_25_C_kJ_per_mol": {"ωB97M-V": 128.6, "PBE0-D3(BJ)": 127.0, "r²SCAN-D4": 122.8, "LC-ωPBE-D3(BJ)": 130.6, "CCSD(T)": 137.5, "ωB97M-V in C-PCM": 133.1}, "energy_without_thermal_terms_by_ωB97M-V_kJ_per_mol": 59.2, "centre": "P4", "centre's_charge": 1.91, "centre's_neighbours": [{"atoms": "P4–O6", "group": "OH(C), which leaves", "length_ang": 1.978, "bond_order": 0.33, "charge": -0.56, "hydrogen_bonds_accepted": 0}, {"atoms": "P4–O3", "group": "O(C)", "length_ang": 1.571, "bond_order": 0.82, "charge": -0.71, "hydrogen_bonds_accepted": 0, "angle_from_the_leaving_atom": 90}, {"atoms": "P4–O5", "group": "O", "length_ang": 1.483, "bond_order": 1.16, "charge": -1.02, "hydrogen_bonds_accepted": 1, "angle_from_the_leaving_atom": 91}, {"atoms": "P4–O11", "group": "OH₂", "length_ang": 1.849, "bond_order": 0.44, "charge": -0.69, "hydrogen_bonds_accepted": 0, "angle_from_the_leaving_atom": 167}, {"atoms": "P4–H18", "group": "H", "length_ang": 1.383, "bond_order": 0.84, "charge": -0.04, "angle_from_the_leaving_atom": 81}], "other_changing_bonds": [{"atoms": "O9–H24", "length_ang": 1.598, "bond_order": 0.15}, {"atoms": "O10–H30", "length_ang": 1.411, "bond_order": 0.26}, {"atoms": "O11–H30", "length_ang": 1.074, "bond_order": 0.57}]}, "the products' complex"], "barrier_at_25_C_kJ_per_mol": {"ωB97M-V": 128.6, "PBE0-D3(BJ)": 127.0, "r²SCAN-D4": 122.8, "LC-ωPBE-D3(BJ)": 130.6, "CCSD(T)": 137.5, "ωB97M-V in C-PCM": 133.1}}, "net_reaction": {"about": "That bond's reaction with the neutral reagent, between separate molecules in the continuum with no explicit water, each at 1 mol/L but for water, which is pure. Against eight measured equilibria, ωB97M-V's net reactions are 28 kJ/mol (109%) too favourable for the four in which HF replaces a borate's OH, and 6 (47%) off on average for the rest.", "smiles": "CCO[PH](=O)OCC + O >> CCO + CCO[PH](=O)O", "free_energy_at_25_C_kJ_per_mol": {"ωB97M-V": -2.9, "PBE0-D3(BJ)": -3.9, "r²SCAN-D4": -3.9, "LC-ωPBE-D3(BJ)": -2.2, "CCSD(T)": -0.8, "ωB97M-V in C-PCM": -5.0}, "energy_without_thermal_terms_by_ωB97M-V_kJ_per_mol": 11.8}, "starts_in_the_search": 26360, "series": ["CCO[PH:1](=O)[O:2]CC with each etchant"], "structures_ang": {"the separate cluster": ["C 1.199 1.313 1.410", "C -0.090 2.078 1.197", "O -1.121 1.257 0.568", "P -1.169 0.896 -0.970", "O -0.802 1.988 -1.898", "O -0.235 -0.361 -1.214", "C -0.360 -1.584 -0.429", "C 0.434 -2.672 -1.114", "H 1.666 1.032 0.453", "H 1.025 0.401 2.001", "H 1.906 1.954 1.960", "H -0.536 2.389 2.150", "H 0.062 2.971 0.574", "H -2.476 0.422 -1.073", "H -1.427 -1.846 -0.356", "H 0.022 -1.376 0.581", "H 0.364 -3.599 -0.524", "H 0.043 -2.872 -2.124", "H 1.496 -2.392 -1.193"], "the reactants' complex": ["C -0.087 -2.964 2.059", "C 0.745 -1.704 2.039", "O 0.542 -1.033 0.750", "P 1.582 0.032 0.206", "O 1.761 1.235 1.051", "O 1.009 0.396 -1.217", "C 0.763 -0.620 -2.250", "C 0.751 0.062 -3.597", "O -0.547 2.775 -1.373", "O -2.188 -0.509 0.142", "O -2.019 2.016 0.591", "O -0.348 2.144 2.518", "H 0.046 -3.466 3.029", "H -1.155 -2.732 1.933", "H 0.225 -3.655 1.262", "H 0.445 -0.996 2.826", "H 1.818 -1.923 2.146", "H 2.764 -0.681 -0.001", "H -0.201 -1.091 -2.015", "H 1.558 -1.376 -2.181", "H -0.038 0.827 -3.645", "H 1.722 0.535 -3.810", "H 0.551 -0.690 -4.376", "H -1.000 2.837 -2.229", "H 0.049 2.002 -1.450", "H -1.490 2.359 -0.218", "H -2.750 -0.995 0.765", "H -1.274 -0.810 0.328", "H -1.385 2.107 1.402", "H -2.147 1.009 0.436", "H -0.179 3.047 2.831", "H 0.477 1.861 2.051"], "saddle 1": ["C -2.122 0.089 -2.759", "C -1.317 0.717 -1.645", "O -0.876 -0.302 -0.687", "P 0.509 -1.033 -0.830", "O 0.549 -2.495 -1.428", "O 1.638 -0.616 0.204", "C 2.864 0.059 -0.259", "C 2.665 1.556 -0.334", "O -1.864 1.370 2.125", "O -0.221 -2.037 0.855", "O 0.745 0.709 2.658", "O -2.520 -1.222 1.734", "H -2.989 -0.456 -2.357", "H -2.489 0.882 -3.430", "H -1.507 -0.607 -3.350", "H -0.434 1.253 -2.022", "H -1.913 1.411 -1.039", "H 1.002 -0.420 -1.980", "H 3.616 -0.225 0.487", "H 3.151 -0.372 -1.229", "H 2.377 1.966 0.645", "H 1.890 1.819 -1.071", "H 3.611 2.026 -0.645", "H 1.345 1.465 2.752", "H -2.244 1.809 2.901", "H -0.912 1.218 2.351", "H 0.405 -2.016 1.598", "H 0.235 -3.195 -0.826", "H 1.055 0.250 1.855", "H -2.749 -1.631 2.582", "H -1.120 -1.712 1.209", "H -2.378 -0.258 1.932"], "intermediate 1": ["C -1.316 1.899 -2.079", "C -1.306 0.453 -2.529", "O -0.245 -0.291 -1.869", "P -0.459 -0.961 -0.437", "O -0.678 -2.541 -0.296", "O -0.119 -0.087 0.873", "C -1.157 0.341 1.801", "C -1.328 -0.671 2.912", "O 1.504 2.243 0.300", "O 1.345 -1.292 -0.531", "O 2.821 0.590 -1.384", "O 2.312 -1.900 1.787", "H -2.084 2.452 -2.643", "H -1.553 1.979 -1.007", "H -0.341 2.374 -2.262", "H -2.270 -0.041 -2.331", "H -1.085 0.359 -3.601", "H -1.843 -0.747 -0.378", "H -0.811 1.312 2.179", "H -2.092 0.503 1.243", "H -2.063 -0.295 3.641", "H -1.691 -1.634 2.520", "H -0.375 -0.841 3.437", "H 0.911 2.871 -0.142", "H 1.744 -1.548 0.373", "H 0.115 -3.102 -0.365", "H 2.484 -2.848 1.903", "H 0.928 1.494 0.548", "H 2.668 0.802 -2.318", "H 1.928 -0.529 -0.927", "H 1.636 -1.683 2.450", "H 2.424 1.339 -0.869"], "saddle 2": ["C 2.352 -1.829 -0.950", "C 1.716 -1.038 -2.076", "O 0.338 -0.720 -1.770", "P -0.064 0.606 -0.951", "O -0.629 1.920 -1.704", "O -0.059 0.558 0.676", "C 0.939 1.264 1.458", "C 0.451 2.654 1.814", "O -3.176 1.230 0.825", "O -1.672 -0.072 -0.904", "O -0.402 -2.068 1.728", "O -1.912 -2.409 -0.350", "H 2.402 -1.231 -0.027", "H 1.780 -2.747 -0.743", "H 3.377 -2.114 -1.232", "H 1.675 -1.619 -3.008", "H 2.269 -0.107 -2.276", "H 1.228 1.159 -1.019", "H 1.093 0.645 2.352", "H 1.885 1.295 0.895", "H 0.323 3.271 0.911", "H -0.513 2.605 2.345", "H 1.185 3.148 2.470", "H -2.565 1.756 1.366", "H -0.225 -1.143 1.453", "H -3.781 1.878 0.430", "H -1.580 1.909 -1.914", "H -2.275 0.426 -0.269", "H 0.462 -2.507 1.705", "H -1.316 -2.462 0.469", "H -1.515 -2.978 -1.031", "H -1.792 -1.278 -0.671"], "intermediate 2": ["C 3.820 -1.741 -2.065", "C 2.452 -1.113 -1.885", "O 1.902 -1.553 -0.633", "P 0.555 -0.910 0.083", "O -0.350 -1.171 -1.219", "O -0.937 -0.445 0.949", "C -0.905 -0.382 2.382", "C -2.278 -0.695 2.946", "O 1.202 0.540 0.228", "O -2.084 1.404 -2.505", "O -0.073 2.887 0.909", "O -2.165 1.571 0.061", "H 3.753 -2.841 -2.060", "H 4.506 -1.430 -1.261", "H 4.252 -1.427 -3.028", "H 1.775 -1.413 -2.702", "H 2.524 -0.013 -1.891", "H 0.740 -1.842 1.101", "H -0.161 -1.110 2.751", "H -0.569 0.622 2.692", "H -3.028 0.024 2.582", "H -2.597 -1.709 2.661", "H -2.252 -0.635 4.046", "H 0.639 1.287 0.549", "H -1.292 -0.963 -1.100", "H -1.388 0.769 -2.746", "H -2.156 1.513 -0.962", "H -2.898 1.041 -2.890", "H 0.322 3.628 0.422", "H -0.091 3.163 1.840", "H -1.735 0.689 0.415", "H -1.481 2.257 0.330"], "saddle 3": ["C -0.118 -4.654 1.153", "C 0.409 -3.241 1.008", "O -0.692 -2.330 0.897", "P -0.453 -0.850 0.174", "O 0.483 -0.304 1.328", "O -0.362 0.685 -0.760", "C 0.723 0.932 -1.675", "C 0.259 0.812 -3.114", "O -0.478 3.881 1.411", "O 1.623 2.103 1.367", "O -1.794 2.588 -0.387", "O -2.019 -0.524 0.253", "H -0.755 -4.746 2.047", "H -0.709 -4.947 0.271", "H 0.723 -5.358 1.257", "H 1.024 -2.957 1.879", "H 1.046 -3.154 0.108", "H 0.189 -1.427 -0.921", "H 1.530 0.216 -1.455", "H 1.108 1.939 -1.456", "H -0.106 -0.206 -3.324", "H -0.553 1.525 -3.324", "H 1.096 1.030 -3.796", "H -1.120 1.644 -0.561", "H 0.341 3.331 1.438", "H 0.861 0.619 1.246", "H -0.191 4.763 1.127", "H 2.209 2.130 2.142", "H -1.333 3.153 0.329", "H -2.645 2.294 -0.019", "H 2.205 2.259 0.605", "H -2.501 -1.206 0.753"], "the products' complex": ["C 1.988 2.328 -2.502", "C 1.805 0.830 -2.567", "O 0.483 0.508 -2.041", "P -0.078 -0.972 -2.005", "O -1.373 -0.865 -1.151", "O -1.109 -0.069 1.252", "C -2.126 0.806 1.786", "C -3.449 0.069 1.815", "O 0.945 -1.967 -1.554", "O 1.830 -1.792 0.834", "O 1.504 0.795 1.180", "O -0.195 -2.449 2.242", "H 1.231 2.846 -3.110", "H 2.985 2.589 -2.892", "H 1.918 2.690 -1.464", "H 1.866 0.458 -3.602", "H 2.552 0.302 -1.957", "H -0.544 -1.275 -3.282", "H -2.186 1.707 1.153", "H -1.820 1.114 2.798", "H -4.231 0.729 2.220", "H -3.751 -0.240 0.802", "H -3.387 -0.827 2.452", "H -0.225 0.368 1.279", "H 1.518 -1.903 -0.141", "H -1.283 -0.535 -0.173", "H -0.682 -3.213 1.894", "H 1.053 -2.149 1.417", "H 1.729 1.335 0.404", "H 1.923 1.234 1.938", "H 1.831 -0.795 0.990", "H -0.724 -1.655 1.985"], "saddle 4": ["C 2.213 -0.702 -0.606", "C 1.101 -0.646 -1.630", "O -0.207 -0.757 -0.988", "P -1.075 0.426 -0.428", "O -0.484 1.606 0.249", "O -1.257 -0.531 1.294", "C -1.727 -1.902 1.331", "C -2.295 -2.231 2.696", "O 0.901 -0.327 2.748", "O 0.439 2.835 -2.882", "O -1.304 1.269 -2.058", "O 1.740 2.982 -0.548", "H 2.176 0.165 0.070", "H 3.182 -0.689 -1.130", "H 2.154 -1.624 -0.008", "H 1.138 -1.500 -2.319", "H 1.133 0.279 -2.221", "H -2.417 0.098 -0.506", "H -2.496 -1.980 0.549", "H -0.890 -2.565 1.063", "H -1.528 -2.127 3.480", "H -3.142 -1.572 2.941", "H -2.651 -3.273 2.702", "H -0.426 -0.424 1.863", "H 1.570 0.212 2.297", "H 0.738 0.129 3.590", "H 0.976 2.429 -3.581", "H 1.049 2.946 -2.099", "H -1.602 0.690 -2.783", "H -0.540 1.925 -2.429", "H 1.008 2.445 -0.162", "H 2.524 2.414 -0.493"]}, "run_times": ["search by a learned potential (OrbMol-v2) plus a model of solvation, 3 runs (32 atoms): 691 to 1,054 s each on 32 vCPUs (AMD EPYC).", "convergence of saddles, with the descents to their ends, by B3LYP-D4 in C-PCM water, in PySCF, 10 runs (32 atoms): 697 to 1,749 s each on 8 vCPUs (AMD EPYC, Intel Xeon).", "relaxation of the lowest candidates by B3LYP-D4 in C-PCM water, in PySCF, 9 runs (32 atoms): 113 to 738 s each on 8 vCPUs (AMD EPYC, Intel Xeon).", "vibrations by B3LYP-D4 in C-PCM water, in PySCF, 9 runs (32 atoms): 597 to 744 s each on 32 vCPUs (AMD EPYC, Intel Xeon).", "def2-TZVPD single points in PySCF, in four functionals in SMD water, and in ωB97M-V also in C-PCM and a vacuum, 12 runs (32 atoms): 526 to 874 s each on 8 vCPUs (AMD EPYC, Intel Xeon).", "search by a learned potential (OrbMol-v2) plus a model of solvation, 3 runs (13 to 19 atoms): 126 to 310 s each on 16 vCPUs (AMD EPYC).", "relaxation of the lowest candidates by B3LYP-D4 in C-PCM water, in PySCF, 5 runs (3 to 19 atoms): 17 to 293 s each on 4 vCPUs (AMD EPYC).", "vibrations by B3LYP-D4 in C-PCM water, in PySCF (19 atoms): 243 s on 16 vCPUs (AMD EPYC).", "vibrations by B3LYP-D4 in C-PCM water, in PySCF, 4 runs (3 to 13 atoms): 7 to 240 s each on 4 vCPUs (AMD EPYC, Intel Xeon).", "search by a learned potential (OrbMol-v2) plus a model of solvation, 2 runs (3 to 9 atoms): 10 to 18 s each on 4 vCPUs (AMD EPYC).", "def2-TZVPD single points in PySCF, in four functionals in SMD water, and in ωB97M-V also in C-PCM and a vacuum, 5 runs (3 to 19 atoms): 18 to 358 s each on 4 vCPUs (AMD EPYC)."]}